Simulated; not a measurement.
{"what": "The least recoil energy that knocks O off a surface, as in sputtering and in the ion step of plasma atomic layer etching", "surface": "bare α-Al₂O₃(1-102)", "kick": "It's given to the O atom, along the outward normal.", "series": "Other records change the material, its ending, the modifier, its coverage, the kicked atoms or the angle.", "method": "Born–Oppenheimer molecular dynamics in plane-wave PAW DFT, with r²SCAN in VASP, a cutoff of 400 eV and no dipole correction. It has Γ alone, Gaussian smearing of 0.08 eV, whose free energy it follows, and the PAW files Al and O.", "search": "The kicked atoms are given one common velocity, and the rest start still, at 0 K. Velocity Verlet moves them on VASP's forces, with no thermostat and a time step that keeps each move under about 0.1 Å. As bonds stretch, the electrons are solved again from spin-polarised starts, and a lower state is taken. A trial near the threshold then goes back to about where that state became the lower. The energy that it still gains is added to the outward motion of the kicked atoms and their ligands. A trial ends once the leading atom has turned back, or has come clear, with whatever it carries, by 2.5 Å more than the covalent radii's sum and at least 4 Å, or by 0.8 Å less once it's over the whole slab and pulled by under 0.2 eV/Å. One that does neither in 1.6 ps or 700 steps, or that nears the slab's next image, counts as not leaving. One that is clear counts as leaving if it has energy to spare. That is its kinetic energy along the normal, less the binding that remains and the numerical drift of the total energy, of which a hot molecule, or one with atoms that weren't kicked, is charged only its rise's share. The binding comes from the slab and the fragment calculated apart, each neutral and as it stands. Kicks are tried until one that takes it off and one that doesn't lie within 6%. That assumes that a stronger kick never does less, which can fail where the atom runs into others or can take them with it. Where that seemed likely, a weaker kick was tried too.", "limits": "This is one site and one direction, and counts only the first flight. What leaves is taken to be neutral, and the electrons stay in their lowest state that was found. Their total spin is free to change, which a real flight may be too quick for, and would then cost more. There are no vibrations, which would spread the threshold, and no spin–orbit coupling, which would lower it for a heavy open-shell atom. It isn't the ion energy at which sputtering begins, since an ion passes on only part of its energy, and that has to be turned outwards.", "check_against_measurements": "Three thresholds in r²SCAN were checked against electron-beam damage. A threshold's largest part is the energy to free an atom, which was checked by 24 elements' cohesive energies, without zero-point or spin–orbit terms. In r²SCAN those are a mean of 0.36 eV (6%) off, and the differences between elements 0.51 eV (25%), of which 94% have the right sign. The three thresholds meet the marks that were set beforehand, and those differences miss theirs, of 20%. Neither check has a surface of this sort, so it's unchecked.", "slab": "Al₆₀O₉₀, over 122 Å². The slab was cut from the bulk crystal, with 3 layers of five planes, of which the lowest is held. Its back is bare and relaxed. Its lattice is r²SCAN+rVV10's, from our DFT code. Its free atoms were relaxed in r²SCAN in VASP, to a largest force of 0.03 eV/Å.", "threshold_in_r²SCAN": {"eV": 11.5, "between_eV": [11.08, 11.69], "found": "where the spare energy vanishes, by interpolation", "the_O_leaves_just_above_it_as": "O", "ratio_to_the_frozen_removal_energy": 1.2}, "the_kicked_atoms": {"about": "In r²SCAN, before the kick. Bonds are judged by distance, up to 1.25 times the covalent radii's sum, but none is counted between a compound's cations, and only one for an H on a non-metal. Bader's charges scatter by about 0.1 e between like atoms.", "kicked_mass_Da": 16.0, "depth_of_the_O_under_the_highest_atom_Å": 0.0, "bonds_to_the_rest_Å": {"O–Al": [1.77, 1.83, 1.93]}, "Bader_charges_e": {"the_kicked_O": -1.64, "mean_of_the_atoms_that_hold_it": {"Al": 2.49}}, "the_slab's_gap_on_these_k_points_eV": 4.85}, "frozen_removal_energy": {"about": "The energy to take the kicked atoms far away with every atom frozen, theirs and the slab's, as single points on the r²SCAN structure. The slab and the free atoms are each neutral, and each the lowest that a few starting spins led to. The other methods start from r²SCAN's electronic states, and only rVV10 has long-range dispersion. Nothing relaxes, so it's more than a desorption energy.", "eV": {"r²SCAN": 9.54, "r²SCAN+rVV10": 9.62, "PBEsol": 9.64, "RPBE": 8.68, "HSE06": 9.17}, "the_methods": "agree that it costs energy", "spread_eV": 0.96, "spread_%_of_r²SCAN's": 10.1, "moments_in_r²SCAN_μB": {"free O": 2, "the slab that is left": 0.0}}, "trials_in_r²SCAN": [{"kick_eV": 11.08, "outcome": "O comes clear, but would fall back", "after_fs": 117, "steps_calculated": 84, "highest_rise_Å": 3.72, "kinetic_energy_along_the_normal_eV": 0.0, "binding_that_remains_eV": 0.45, "spare_eV": -0.55, "drift_of_the_total_energy_%_of_the_kick": 0.9}, {"kick_eV": 11.69, "outcome": "O leaves", "after_fs": 74, "steps_calculated": 51, "highest_rise_Å": 4.08, "kinetic_energy_along_the_normal_eV": 0.75, "binding_that_remains_eV": 0.4, "spare_eV": 0.26, "gained_by_changes_of_spin_state_eV": 0.07, "drift_of_the_total_energy_%_of_the_kick": 0.8}, {"kick_eV": 13.66, "outcome": "O leaves", "after_fs": 50, "steps_calculated": 46, "highest_rise_Å": 4.08, "kinetic_energy_along_the_normal_eV": 3.16, "binding_that_remains_eV": 0.31, "spare_eV": 2.76, "gained_by_changes_of_spin_state_eV": 0.16, "drift_of_the_total_energy_%_of_the_kick": 0.6}], "the_slowest_flight_that_left": {"about": "In r²SCAN, after the kick of 11.69 eV. The rise, the kinetic energy and the pull are along the normal, for the centre of mass of the kicked atoms with any ligands that hung on them, less any that have broken away. Their moment is that within the PAW spheres, which hold only part of it.", "columns": ["fs", "rise_Å", "kinetic_energy_eV", "the_cell's_potential_energy_eV", "pull_back_eV_per_Å", "moment_μB"], "rows": [[4.62, 0.54, 10.33, 1.37, 4.38, 0.0], [9.76, 1.07, 7.57, 3.92, 5.57, 0.0], [14.81, 1.51, 5.19, 5.89, 5.13, 0.0], [22.38, 2.04, 3.06, 7.71, 3.21, 0.64], [32.19, 2.56, 1.89, 9.04, 1.3, 1.13], [44.05, 3.07, 1.3, 9.67, 0.93, 1.24], [58.03, 3.58, 0.94, 10.11, 0.51, 1.32], [73.91, 4.08, 0.75, 10.13, 0.28, 1.33]], "hardest_pull_eV_per_Å": 5.57, "at_a_rise_of_Å": 1.07, "as_O_comes_clear": {"angle_from_the_normal_deg": 21, "kinetic_energy_of_its_sideways_motion_eV": 0.11, "kinetic_energy_of_the_slab_eV": 0.8, "largest_move_of_an_atom_of_the_slab_Å": 0.4}}, "least_energy_of_a_particle_that_could_give_the_kick": {"about": "By the kinematics of one elastic head-on collision, from the r²SCAN threshold. They hold only for one direct hit from behind the atom, as by an electron that has crossed a thin foil, and aren't thresholds for a plasma's ions.", "an_ion_eV": {"He": 17.9, "Ne": 11.6, "Ar": 14.1, "Kr": 21.3, "Xe": 29.7}, "an_electron_keV": 77.9}, "tests_of_the_method": {"The frozen removal energy in r²SCAN on a shifted 2×2 mesh": {"eV": 9.59, "difference_eV": 0.04, "difference_%": 0.4}}, "structure": {"about": "In Å, with atoms counted from 0.", "cell": [[10.798, 0.0, 0.0], [0.674, 11.272, 0.0], [0.0, 0.0, 23.0]], "symbols": ["O", "O", "O", "O", "O", "O", "O", "O", "O", "O", "Al", "Al", "Al", "Al", "Al", "Al", "Al", "Al", "Al", "Al", "O", "O", "O", "O", "O", "O", "O", "O", "O", "O", "Al", "Al", "Al", "Al", "Al", "Al", "Al", "Al", "Al", "Al", "O", "O", "O", "O", "O", "O", "O", "O", "O", "O", "O", "O", "O", "O", "O", "O", "O", "O", "O", "O", "Al", "Al", "Al", "Al", "Al", "Al", "Al", "Al", "Al", "Al", "O", "O", "O", "O", "O", "O", "O", "O", "O", "O", "Al", "Al", "Al", "Al", "Al", "Al", "Al", "Al", "Al", "Al", "O", "O", "O", "O", "O", "O", "O", "O", "O", "O", "O", "O", "O", "O", "O", "O", "O", "O", "O", "O", "Al", "Al", "Al", "Al", "Al", "Al", "Al", "Al", "Al", "Al", "O", "O", "O", "O", "O", "O", "O", "O", "O", "O", "Al", "Al", "Al", "Al", "Al", "Al", "Al", "Al", "Al", "Al", "O", "O", "O", "O", "O", "O", "O", "O", "O", "O"], "positions": [[1.942, 0.214, 2.0], [4.371, 4.722, 2.0], [6.8, 9.231, 2.0], [8.556, 2.468, 2.0], [10.985, 6.977, 2.0], [2.412, 2.869, 2.0], [4.842, 7.378, 2.0], [6.597, 0.615, 2.0], [9.026, 5.124, 2.0], [0.657, 9.632, 2.0], [1.066, 1.7, 2.405], [3.495, 6.209, 2.405], [5.924, 10.718, 2.405], [7.68, 3.955, 2.405], [10.109, 8.464, 2.405], [4.136, 2.955, 2.405], [6.565, 7.464, 2.405], [8.32, 0.701, 2.405], [10.75, 5.21, 2.405], [2.38, 9.718, 2.405], [4.373, 1.151, 2.92], [6.802, 5.66, 2.92], [9.231, 10.169, 2.92], [10.987, 3.405, 2.92], [2.618, 7.914, 2.92], [4.287, 9.924, 2.92], [6.042, 3.16, 2.92], [8.472, 7.669, 2.92], [10.227, 0.906, 2.92], [1.858, 5.415, 2.92], [2.884, 0.315, 3.686], [5.314, 4.824, 3.686], [7.743, 9.333, 3.686], [9.498, 2.569, 3.686], [1.129, 7.078, 3.686], [1.978, 3.712, 3.686], [4.408, 8.221, 3.686], [6.163, 1.457, 3.686], [8.592, 5.966, 3.686], [11.021, 10.475, 3.686], [1.775, 1.754, 4.135], [4.204, 6.263, 4.135], [6.633, 10.772, 4.135], [8.389, 4.008, 4.135], [10.818, 8.517, 4.135], [3.79, 3.577, 4.135], [6.22, 8.086, 4.135], [7.975, 1.322, 4.135], [10.404, 5.831, 4.135], [2.035, 10.34, 4.135], [5.487, 1.725, 5.412], [7.915, 6.233, 5.412], [10.344, 10.743, 5.412], [1.302, 3.979, 5.412], [3.731, 8.488, 5.412], [4.154, 11.169, 5.412], [5.91, 4.406, 5.412], [8.339, 8.915, 5.412], [10.094, 2.151, 5.412], [1.725, 6.66, 5.412], [4.408, 3.182, 5.805], [6.837, 7.691, 5.805], [8.593, 0.928, 5.805], [11.022, 5.437, 5.805], [2.653, 9.945, 5.804], [1.105, 2.053, 5.805], [3.535, 6.562, 5.805], [5.964, 11.071, 5.805], [7.719, 4.307, 5.805], [10.149, 8.816, 5.805], [1.234, 0.345, 6.498], [3.663, 4.854, 6.498], [6.092, 9.363, 6.498], [7.848, 2.6, 6.498], [10.277, 7.109, 6.498], [2.911, 2.35, 6.498], [5.34, 6.859, 6.498], [7.096, 0.096, 6.498], [9.525, 4.604, 6.498], [1.156, 9.113, 6.498], [2.167, 4.021, 7.191], [4.596, 8.53, 7.191], [6.351, 1.767, 7.191], [8.781, 6.276, 7.191], [11.209, 10.785, 7.191], [3.04, 0.643, 7.191], [5.468, 5.151, 7.191], [7.898, 9.66, 7.191], [9.653, 2.897, 7.191], [1.284, 7.405, 7.191], [3.517, 9.988, 7.583], [5.273, 3.225, 7.583], [7.702, 7.734, 7.583], [9.457, 0.97, 7.583], [1.088, 5.479, 7.583], [4.85, 0.543, 7.584], [7.279, 5.052, 7.584], [9.708, 9.561, 7.584], [0.665, 2.798, 7.584], [3.094, 7.307, 7.584], [2.37, 0.941, 8.861], [4.8, 5.45, 8.861], [7.229, 9.959, 8.861], [8.984, 3.195, 8.861], [0.615, 7.704, 8.861], [2.784, 3.627, 8.861], [5.213, 8.136, 8.861], [6.969, 1.373, 8.861], [9.398, 5.881, 8.861], [1.029, 10.39, 8.861], [1.261, 2.38, 9.31], [3.69, 6.889, 9.31], [5.446, 0.126, 9.31], [7.875, 4.635, 9.31], [10.304, 9.144, 9.31], [2.841, 10.256, 9.31], [4.596, 3.492, 9.31], [7.025, 8.001, 9.31], [8.781, 1.238, 9.31], [0.411, 5.747, 9.31], [4.717, 1.789, 10.076], [7.146, 6.298, 10.076], [9.575, 10.806, 10.076], [0.533, 4.043, 10.076], [2.962, 8.552, 10.076], [4.63, 10.562, 10.076], [6.385, 3.798, 10.076], [8.814, 8.307, 10.076], [10.57, 1.543, 10.076], [2.201, 6.052, 10.076], [3.08, 0.994, 10.589], [5.509, 5.503, 10.59], [7.938, 10.012, 10.59], [9.693, 3.249, 10.59], [1.324, 7.757, 10.59], [2.438, 4.249, 10.59], [4.867, 8.757, 10.59], [6.622, 1.994, 10.59], [9.052, 6.502, 10.59], [0.682, 11.012, 10.59], [2.204, 2.482, 10.996], [4.633, 6.991, 10.996], [6.389, 0.228, 10.996], [8.818, 4.736, 10.996], [11.246, 9.246, 10.996], [2.407, 11.099, 10.996], [4.162, 4.335, 10.996], [6.592, 8.845, 10.996], [8.347, 2.081, 10.996], [10.776, 6.59, 10.996]], "held_atoms": [0, 1, 2, 3, 4, 5, 6, 7, 8, 9, 10, 11, 12, 13, 14, 15, 16, 17, 18, 19, 20, 21, 22, 23, 24, 25, 26, 27, 28, 29, 30, 31, 32, 33, 34, 35, 36, 37, 38, 39, 40, 41, 42, 43, 44, 45, 46, 47, 48, 49], "kicked_atoms": [143], "direction_of_the_kick": [0, 0, 1], "moves_of_over_0.2_Å_by_the_end_of_the_trial_at_11.69_eV": {"O 121": [0.1, -0.06, 0.28], "Al 133": [0.0, 0.03, 0.4], "Al 138": [-0.01, 0.04, 0.22], "O 143": [0.65, 0.22, 4.08], "O 148": [-0.08, 0.09, 0.21]}}, "run_times": ["r²SCAN relaxation in VASP (150 atoms): 300 s on 32 vCPUs (AMD EPYC).", "single point in VASP (r²SCAN), 7 runs (149 to 150 atoms): 102 to 513 s each on 32 vCPUs (AMD EPYC, Intel Xeon).", "single points of a free atom or molecule in VASP, in several spin states (r²SCAN) (1 atoms): 37 s on 16 vCPUs (AMD EPYC).", "a leg of a r²SCAN trajectory in VASP, 6 runs (150 atoms): 1,702 to 5,394 s each on 32 vCPUs (AMD EPYC, Intel Xeon).", "single points in VASP (r²SCAN, r²SCAN+rVV10, PBEsol, RPBE), 2 runs (149 to 150 atoms): 150 to 163 s each on 32 vCPUs (AMD EPYC, Intel Xeon).", "single points of a free atom or molecule in VASP, in several spin states (r²SCAN, r²SCAN+rVV10, PBEsol, RPBE) (1 atoms): 45 s on 16 vCPUs (AMD EPYC).", "r²SCAN single point in VASP, with Bader's charges by critic2 (150 atoms): 122 s on 32 vCPUs (AMD EPYC).", "single points in VASP (r²SCAN, HSE06), 2 runs (149 to 150 atoms): 570 to 899 s each on 32 vCPUs (AMD EPYC).", "single points of a free atom or molecule in VASP, in several spin states (r²SCAN, HSE06) (1 atoms): 55 s on 16 vCPUs (AMD EPYC)."]}